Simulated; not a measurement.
{"formula": "Mn3Cr3S8", "space_group": "R-3m", "property": "magnetic moments under pressure", "method": {"name": "r²SCAN, from cells of slightly less and more volume with the shape and atoms relaxed, at 0 K", "program": "dft", "known_error": "In our tests of r²SCAN on three strongly magnetic metals, the net moment's fall with pressure was within 12% of the measured one in two of them, but three times too small in YFe₂, and in 29 crystals whose d ln m/d ln V was 1 or more, another meta-GGA found no magnetic order in half, and typically differed by a factor of two in the rest."}, "notes": ["r²SCAN can give V, Cr or Mn moments that are too large, or that the real metal lacks, and may then make it far too soft. In one test, on ten metals in which a third or more of the atoms were of those elements and had at least 1 μB, three bulk moduli were 24 to 43% below the measured ones, and the rest within 18%.", "The remaining notes are on the crystal's structure and ground state.", "Without a U, r²SCAN can turn an insulating sulfide or selenide with moments into a metal, as r²SCAN did GaV₄S₈ in our tests, though most such metals had no gap in HSE06 either.", "r²SCAN can give a metal moments that are too large, or that the real one lacks, and can choose the wrong order."], "caution": "The crystal's structure or ground state is in some doubt; see the notes after the results.", "values": {"log_moment_slope_with_log_volume": 0.38, "hydrostatic_bulk_modulus_GPa": 84.6}, "structure": {"cell": {"a": 7.158, "c": 17.543}, "sites": [["Mn", "3a", 0, 0, 0], ["Mn", "6c", 0, 0, 0.3757], ["Cr", "9d", 0.5, 0, 0.5], ["S", "6c", 0, 0, 0.2392], ["S", "18h", 0.1534, 0.8466, 0.0886]], "relaxed_in": "r²SCAN", "starting_structure": "a calculated one from the Alexandria database"}, "ground_state": {"method": "r²SCAN", "program": "dft", "energy_above_hull_meV_per_atom": 12, "magnetic_order": "ferrimagnetic", "kind_of_order_is_decided_in_this_method": false}, "notes_on_the_results": {"notes": ["With 2% less and more volume (steps of 0.02 in ln V), and the shape and atoms relaxed, in the same magnetic order, the pressure changes by +1.76 and −1.62 GPa, which is a bulk modulus of 84.6 GPa. Each 1% of volume changes a by 0.33% and c by 0.35%.", "The integral of the spin density's size, which is 1.68 μB per atom, changes by −0.76% when squeezed and by +0.76% when stretched, so d ln m/d ln V is 0.38. The net moment doesn't change.", "The remaining notes are on the crystal's structure and ground state.", "The magnetic order is undecided, since the lowest states are too close to rank with confidence.", "The Mn ions lie on a symmetry axis and, by a rough count from the net moment, may have their d level partly filled, and no run started from a Jahn–Teller distortion that alternates from ion to ion. So r²SCAN could have missed a gap that needs such a distortion, or an order of the orbitals or charges.", "In its magnetic order, a distortion shifts atoms by up to 0.03 Å, which is averaged out in the structure that is given."]}, "run_times": {"this_property": ["r²SCAN relaxation in a fixed cell, 5 runs (14 atoms, 7×7×7 k-mesh, spin-polarised): from 23 s (1 step) to 52 s (5 steps) on 16 vCPUs (AMD EPYC), summing to 3.4 min."]}}